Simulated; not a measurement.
{"fragment": "Rh(cod)Cp", "formula": "RhC13H17", "covered_by": "(Cp)*, 2 in the cell, or 1.3 a nm²", "abbreviations": {"cod": "1,5-cyclooctadiene, C8H12", "Cp": "cyclopentadienyl, C5H5"}, "face": "Rh(111)", "about": "Part of a network of reactions for the thermal atomic layer deposition of Rh on itself. The slab was cut from the crystal at rev-vdW-DF2's lattice (a = 3.811 Å), and is 6.6 Å thick, with its lowest 50% of atoms held. In rev-vdW-DF2's tests of this slab with Cl, CO and an adatom, a finer k-mesh than the energies' moved an energy of adsorption by up to 0.01 eV (0.6%), a wider cell (where the site was the same) by 0.04 eV (2.1%), and more held layers by 0.06 eV (3.0%), where the percentages are of those energies' mean size. The clean slab has no moment in rev-vdW-DF2, but r²SCAN+rVV10 has a magnetic state that is 3 meV an atom lower, which isn't used.", "method": "Plane-wave PAW DFT in our DFT code. rev-vdW-DF2 made the structures and vibrations, from starts that learned potentials proposed, and r²SCAN+rVV10, optB88-vdW and RPBE are single points on those structures. optB88-vdW is close kin to rev-vdW-DF2, so their agreement shows little. RPBE has no dispersion, so it binds large fragments too weakly, to the slab and to each other. A star marks what is adsorbed. Energies are electronic, with no zero-point energy unless they say so. PET-MAD ran with D3 dispersion. The slab is Rh100, with its lowest 50 atoms held, in a cell of 1.57 nm² by 30 Å, with a dipole correction. Its k-mesh is 2×2 shifted for structures and 3×3 for energies, which are extrapolated from a Gaussian smearing of 0.2 eV. Each energy had a search for lower electronic states. rev-vdW-DF2's also tested for a magnet, and the other methods have spin only where it found one. In a bond or a structure the slab's atoms are marked (s) and the layer's (l), and z is from the slab's highest atom under the layer alone. Atoms count as bonded within 1.22 times the sum of their covalent radii plus 0.1 Å, and hollows of different stacking aren't told apart. Wavenumbers are with the slab held still, so by the reduced mass the stretch of a bond to one of its atoms is too low, by up to about half where that atom is much the lighter. The layer is held still too, so the stretch of a heavy atom's bond to one of its light atoms can be several times too low. The layer's copies are spectators, and whatever the equation names is added to them. Every structure has that same count, which stay whole on the slab but are arranged anew, and its energy is taken against the layer alone, as its own search arranged it, which needn't be the lowest way. What is added can squeeze the spectators into the rest of a small cell, which can cost more than on a wide face at this coverage. Only a metal atom that is added, bare or in a complex, may bond to spectators, and not if one of its ligands is their like. Any other bond to one counts as another species, and so as another step. Whether such a layer would form, or last at a process's temperature, isn't tested here.", "the_layer_alone_in_rev-vdW-DF2": {"copies_by_their_bonds": {"C to 1 Rh (×5)": 2}}, "known_errors": ["Against 9 binding energies of H, O and small molecules on Ru, Rh and Ir, derived from measurements, the mean absolute error was 0.33 eV (29% of the mean size) in rev-vdW-DF2, 0.49 (43%) in r²SCAN+rVV10, 0.33 (29%) in optB88-vdW and 0.29 (25%) in RPBE. In rev-vdW-DF2, all of them were too strong. RPBE's error is mostly that of NH₃ and two alkanes, which it binds too weakly or not at all. In rev-vdW-DF2, 7 differences between them of over 0.2 eV (0.61 on average) were 25% off, and 100% had the right sign. So rev-vdW-DF2 missed our pass mark (0.2 eV and 25%, with differences under 50% off and 85% right in sign). Trends between faces are barely tested. No measured case had a halogen, a precursor or a large ligand, or was on Mo or a compound.", "In all 26 whole reactions that were checked against tabulated enthalpies (of metal halides, carbonyls and RuO₄), all four methods put the way from the gaseous precursor to the film too far uphill, by a mean 1.6 to 1.9 eV a molecule (47% to 57% of the mean size). Their spread doesn't show this error, and how it's shared among the steps is unknown.", "That check is of clean faces. Among spectators only two values were checked, water's binding among O on Ru and CO's barrier to burning among O on Rh (with 0.44 of a layer, against the measured 0.5), and the mean absolute error was 0.18 eV (20% of the mean size) in rev-vdW-DF2, 0.33 (37%) in r²SCAN+rVV10, 0.18 (21%) in optB88-vdW and 0.27 (30%) in RPBE. These are too few for a pass.", "A lower arrangement may exist. A fragment that is no step's reactant has seldom had such a start.", "Of 161 random states and tops on covered faces, a search twice as long from another seed found one lower by over 0.1 eV for 29 (18%), by 1.12 eV at most, and only a higher one for 25. It found one for 1 of the 2 that had none.", "In 14 random cases with no spin in the narrower cells, VASP's r²SCAN+rVV10 gave the saddles' heights over their two ends within 0.008 eV of this program's on average (1.0% of their mean size), and 0.04 eV at worst."], "search": "The learned potential PET-MAD relaxed 56 starts, and then 32 changes to the lowest. The starts brought the free molecule down onto the layer or into a hole in it, or took its poses from the clean face, so a lower form may lie behind a barrier. Another learned potential relaxed the lowest again. DFT relaxed 5 of the proposed structures.", "reaction": "Rh(cod)Cp(g) → Rh(cod)(Cp)*", "its_energy_eV": {"covered": {"rev-vdW-DF2": -1.18, "r²SCAN+rVV10": -1.56, "optB88-vdW": -1.21, "RPBE": 0.66, "range": "2.22 eV, 193% of their mean size (0.38 eV without RPBE)", "signs": "differ, but only by RPBE's"}, "clean": {"rev-vdW-DF2": -1.54, "r²SCAN+rVV10": -1.93, "optB88-vdW": -1.51, "RPBE": 0.18}}, "rise_from_the_clean_face_eV": {"rev-vdW-DF2": 0.36, "r²SCAN+rVV10": 0.37, "optB88-vdW": 0.3, "RPBE": 0.47, "range": "0.17 eV, 45% of their mean size (0.07 eV without RPBE)", "signs": "agree"}, "in_rev-vdW-DF2": {"bonded": "C to 1 Rh (×5)", "bonded_on_the_clean_face": "C to 1 Rh (×5)", "bonds_to_the_slab_Å": {"C22–Rh(s)": [2.37], "C24–Rh(s)": [2.22], "C26–Rh(s)": [2.28], "C28–Rh(s)": [2.23], "C30–Rh(s)": [2.22]}, "own_bonds_Å": {"Rh1–C2": 2.15, "Rh1–C4": 2.13, "C2–C4": 1.42, "C4–C6": 1.51, "C6–C9": 1.54, "Rh1–C12": 2.12, "C9–C12": 1.52, "Rh1–C14": 2.11, "C12–C14": 1.43, "C14–C16": 1.51, "C2–C19": 1.52, "C16–C19": 1.54, "Rh1–C22": 2.21, "Rh1–C24": 2.33, "C22–C24": 1.47, "Rh1–C26": 2.37, "C24–C26": 1.46, "Rh1–C28": 2.44, "C26–C28": 1.48, "Rh1–C30": 2.4, "C22–C30": 1.48, "C28–C30": 1.46}, "bader_charge_e": 0.0, "bader_charges_e": {"Rh1": 0.46, "C2": -0.09, "C4": -0.07, "C6": 0.06, "C9": 0.05, "C12": -0.08, "C14": -0.07, "C16": 0.06, "C19": 0.06, "C22": -0.19, "C24": -0.13, "C26": -0.15, "C28": -0.13, "C30": -0.12}, "work_function_eV": {"the_layer_alone": 4.38, "with_it": 3.59}, "wavenumbers_cm-1": "25 31 41 67 73 81 109 153 165 175 196 255 259 263 293 312 332 374 384 451 466 472 488 497 561 657 672 680 734 745 750 757 762 781 805 821 824 842 853 856 875 911 917 936 959 959 963 980 989 991 999 1060 1069 1139 1157 1168 1197 1202 1212 1221 1242 1245 1281 1286 1304 1313 1316 1320 1348 1350 1416 1425 1439 1442 1453 1467 2891 2893 2946 2954 2955 2958 2979 2987 2991 3002 3007 3021 3076 3085 3092 3101 3112", "to_the_nearest_spectators_Å": ["H23–H(l) 2.08", "H29–H(l) 2.87"], "structure_Å": "Rh1 0.00 0.00 4.06; C2 -1.37 0.25 5.69; H3 -2.38 0.26 5.26; C4 -0.60 1.43 5.51; H5 -1.08 2.26 4.99; C6 0.58 1.82 6.37; H7 0.24 2.24 7.34; H8 1.11 2.64 5.86; C9 1.57 0.66 6.60; H10 2.58 1.06 6.76; H11 1.32 0.10 7.52; C12 1.59 -0.30 5.42; H13 2.53 -0.31 4.85; C14 0.79 -1.47 5.34; H15 1.18 -2.30 4.73; C16 -0.23 -1.90 6.38; H17 -0.84 -2.70 5.93; H18 0.27 -2.36 7.25; C19 -1.15 -0.74 6.81; H20 -2.12 -1.15 7.14; H21 -0.73 -0.22 7.69; C22 0.90 -0.59 2.13; H23 1.85 -1.12 2.29; C24 0.75 0.87 2.03; H25 1.54 1.57 2.29; C26 -0.68 1.15 2.10; H27 -1.13 2.10 2.37; C28 -1.41 -0.13 2.07; H29 -2.45 -0.23 2.40; C30 -0.43 -1.21 2.04; H31 -0.63 -2.24 2.34; Rh(s) 1.45 -0.93 -0.15; Rh(s) 0.09 1.43 -0.02; Rh(s) -1.27 -0.94 0.00; H(l) 2.84 -2.93 2.54; H(l) -5.20 -1.02 2.37"}, "run_times": ["a search for a fragment's layers with the learned potential PET-MAD (160 atoms): 1,438 s on 16 vCPUs (AMD EPYC).", "anneals by molecular dynamics, and relaxations with a learned potential, and not DFT (120 atoms): 133 s on one shared H100.", "relaxations with a learned potential, and not DFT, 2 runs (120 to 151 atoms): 1 to 2 s each on one shared H100.", "rev-vdW-DF2 relaxation of a slab in our DFT code, 9 runs (120 to 151 atoms): 124 to 2,270 s each on 16 vCPUs (AMD EPYC, Intel Xeon).", "rev-vdW-DF2 single point on a slab in our DFT code, with a search for lower electronic states, 3 runs (120 atoms): 79 to 4,256 s each on 16 vCPUs (AMD EPYC, Intel Xeon).", "a search for a fragment's poses with the learned potential PET-MAD (131 atoms): 1,422 s on 16 vCPUs (AMD EPYC).", "a search for a fragment's poses among spectators with the learned potential PET-MAD (151 atoms): 611 s on 16 vCPUs (AMD EPYC).", "r²SCAN+rVV10 single point on a slab in our DFT code, with a search for lower electronic states, 2 runs (120 to 151 atoms): 909 to 1,052 s each on 16 vCPUs (Intel Xeon).", "optB88-vdW single point on a slab in our DFT code, with a search for lower electronic states, 2 runs (120 to 151 atoms): 421 to 539 s each on 16 vCPUs (Intel Xeon).", "RPBE single point on a slab in our DFT code, with a search for lower electronic states, 2 runs (120 to 151 atoms): 135 to 210 s each on 16 vCPUs (AMD EPYC, Intel Xeon).", "a run of our DFT code that needed more memory (151 atoms): 395 s on 16 vCPUs (AMD EPYC).", "rev-vdW-DF2 single point on a slab in our DFT code, with a search for lower electronic states (151 atoms): 974 s on 32 vCPUs (Intel Xeon).", "rev-vdW-DF2 force constants of an adsorbate by finite differences in our DFT code, 6 runs (151 atoms): 1,517 to 2,947 s each on 16 vCPUs (AMD EPYC, Intel Xeon)."]}